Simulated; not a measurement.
{"material": "I4/mmm In(001) on Pnma Ni₂Si(001)", "family": "joints between two conductors", "design": {"substrate": "Ni2Si", "film": "In", "fit": 1}, "method": "One abrupt interface between two stoichiometric slabs in vacuum, at 0 K, with the film strained to the substrate. Indices are on the axes of each space group's standard setting. Each crystal was relaxed beforehand in r²SCAN+rVV10 in VASP. The learned potential PET-MAD ranked its faces and endings, and with D3 chose the arrangement, and but for magnetic metals and some other magnets set the film's thinning and inner displacements and each slab's far face, which DFT holds as they are. r²SCAN+rVV10 in our DFT code (PAW, 480 eV, dipole correction) relaxed up to 6 Å on each side of the interface, and the same atoms of each slab alone, for up to three pairs of endings. The values are those of the pair with the highest work of separation less the cost of its two cuts, which is the potential's less what the bare slabs gain in DFT.", "check_against_measurements": {"summary": "The works were compared with published values for 30 pairs. The 6 pairs of solid elements, whose values rest on estimated surface energies, were 0.27 J/m² off (root mean square), but the 24 of a metal on a carbide, nitride or boride, mostly measured as liquid drops and then raised by 28% (the median by which the solid metals' calculated surface energies exceed their liquids' measured surface tensions), were 1.3 J/m² too high on average, and their differences hardly beat predicting none (1.15 against 1.26 J/m²). The work functions of 41 faces, nearly all of elements, were 0.31 eV off, and 0.11 eV too low on average. Works between other compounds, and the distance, are unchecked. About a fifth of the library was added after this comparison: most of its magnets, ordered alloys and semimetals, every crystal of over 24 atoms, and those with Pr, Nd or a noble gas.", "properties": {"work of separation": {"bar": "missed, with an error in a change of 1.18 J/m², against a bar of 0.45 and 1.44 for predicting no change", "least_change_taken_as_resolved": "1.45 J/m²"}, "contact potential": {"bar": "missed, with an error in a change of 0.41 eV, against a bar of 0.30 and 0.82 for predicting no change", "least_change_taken_as_resolved": "0.45 eV"}}}, "warnings": ["Nothing tests how far the two crystals would react in time, or whether this interface could be grown. Other faces, endings or oxygen contents can give very different values."], "caution": "Some of these results are doubtful; see the notes after them.", "substrate": {"formula": "Ni2Si", "space_group": "Pnma", "face": "(001)", "cells_in_the_ending": 1, "outer_planes_before_relaxing": "Ni, Si at 0.6 Å, Ni at 1.0 Å, Ni at 1.9 Å", "on_the_relaxed_bare_face": "each element's outermost atom lies at a depth of 0.0 Å for Ni and 0.4 Å for Si", "bare_work_function_eV": 4.74}, "film": {"formula": "In", "space_group": "I4/mmm", "face": "(001)", "cells_in_the_ending": 1, "outer_planes_before_relaxing": "In, In at 2.4 Å", "note": "The lattice lengths are the unstrained crystal's, and the bare levels the strained film's.", "bare_work_function_eV": 4.09}, "fit": "10 cells of In(001) on 6 of Ni₂Si(001), with [120] along [010], in 109.0 Å² and 194 atoms; the film is strained by +0.0% and −0.3% in the plane and +0.7% along its normal", "values": {"work_of_separation_J_per_m2": 2.4, "shortest_distance_across_A": 2.53, "contact_potential_eV": -0.65}, "standard_errors": {}, "definitions": {"work_of_separation_J_per_m2": "The energy to part the interface into two relaxed slabs, with the film still strained.", "shortest_distance_across_A": "The shortest distance between an atom of the substrate and one of the film.", "contact_potential_eV": "The film's work function less the substrate's, on the bare faces that join."}, "search": ["the learned potential PET-MAD, with D3's dispersion, relaxed 30 placings of 3 pairs of endings, and has a work of separation of 2.59 J/m² for this one", "Ni₂Si ends, before relaxing and in one cell of its face, in Ni, Si at 0.6 Å, Ni at 1.0 Å, Ni at 1.9 Å"], "other_endings": ["in the same DFT with Ni₂Si ending in Ni, Si at 0.4 Å, Ni at 1.0 Å, Ni at 1.6 Å, which ranks 0.28 J/m² behind: contact potential −0.47 eV and work of separation 2.11 J/m², with a bare work function of 4.55 eV for Ni₂Si and In–Ni nearest across (its joined cell's furthest atom, of In, moved 2.03 Å; less sure, for a rearranged joined cell and a slab that may have changed form)", "in the same DFT with Ni₂Si ending in Si, Ni at 0.4 Å, Ni at 1.2 Å, Si at 1.6 Å, which ranks 0.55 J/m² behind: contact potential −0.93 eV and work of separation 1.88 J/m², with a bare work function of 5.02 eV for Ni₂Si and In–Ni nearest across (its joined cell's furthest atom, of In, moved 2.75 Å; less sure, for a rearranged joined cell and a slab that may have changed form)"], "bonding": "shortest distance across 2.53 Å (In–Ni, the film's atom first); contacts within 1.17 times their covalent radii and 0.7 Å of both atoms' shortest: In–Ni 34.9 per nm² at 2.53–3.01 Å, In–Si 10.1 per nm² at 2.81–2.95 Å", "structure": {"cell_A": [[7.396, 0.0, 0.0], [0.0, 14.739, 0.0], [0.0, 0.0, 38.4]], "symbols": "Ni Si Ni Ni Si Ni Ni Si Ni Ni Si Ni Ni Si Ni Ni Si Ni Ni Si Ni Ni Si Ni Ni Si Ni Ni Si Ni Ni Si Ni Ni Si Ni Ni Si Ni Ni Si Ni Ni Si Ni Ni Si Ni Ni Si Ni Ni Si Ni Ni Si Ni Ni Si Ni Ni Si Ni Ni Si Ni Ni Si Ni Ni Si Ni Ni Si Ni Ni Si Ni Ni Si Ni Ni Si Ni Ni Si Ni Ni Si Ni Ni Si Ni Ni Si Ni Ni Si Ni Ni Si Ni Ni Si Ni Ni Si Ni Ni Si Ni Ni Si Ni Ni Si Ni Ni Si Ni Ni Si Ni Ni Si Ni Ni Si Ni Ni Si Ni Ni Si Ni Ni Si Ni Ni Si Ni Ni Si Ni In In In In In In In In In In In In In In In In In In In In In In In In In In In In In In In In In In In In In In In In In In In In In In In In In In", "substrate_atoms": 144, "positions_from_the_learned_potential_A": [[0.92, 4.71, 7.08], [2.77, 0.96, 7.56], [2.77, 3.28, 7.94], [0.92, 1.69, 8.74], [0.92, 3.92, 9.16], [2.77, 0.26, 9.85], [2.77, 2.71, 10.4], [0.92, 1.48, 11.04], [0.92, 4.1, 11.44], [2.77, 0.84, 12.27], [2.77, 3.48, 12.65], [0.92, 2.25, 13.3], [0.92, 4.7, 13.9], [2.77, 1.03, 14.55], [2.78, 3.31, 14.92], [0.92, 1.64, 15.76], [0.92, 3.94, 16.13], [2.77, 0.24, 16.84], [2.77, 2.68, 17.32], [0.93, 1.47, 18.05], [0.91, 4.11, 18.44], [2.78, 0.79, 19.34], [2.81, 3.35, 19.53], [0.94, 2.28, 20.23], [0.92, 9.62, 7.08], [2.77, 5.88, 7.56], [2.77, 8.19, 7.94], [0.92, 6.6, 8.74], [0.92, 8.83, 9.16], [2.77, 5.17, 9.85], [2.77, 7.62, 10.4], [0.92, 6.39, 11.04], [0.92, 9.02, 11.44], [2.77, 5.75, 12.27], [2.77, 8.4, 12.65], [0.92, 7.16, 13.3], [0.92, 9.62, 13.9], [2.77, 5.94, 14.55], [2.77, 8.22, 14.91], [0.92, 6.54, 15.77], [0.93, 8.86, 16.12], [2.78, 5.15, 16.84], [2.78, 7.59, 17.3], [0.93, 6.39, 18.07], [0.93, 9.05, 18.42], [2.77, 5.72, 19.34], [2.76, 8.25, 19.49], [0.93, 7.19, 20.31], [0.92, 14.53, 7.08], [2.77, 10.79, 7.56], [2.77, 13.1, 7.94], [0.92, 11.51, 8.74], [0.92, 13.74, 9.16], [2.77, 10.08, 9.85], [2.77, 12.53, 10.4], [0.92, 11.3, 11.04], [0.92, 13.93, 11.44], [2.77, 10.67, 12.27], [2.77, 13.31, 12.65], [0.92, 12.07, 13.3], [0.92, 14.53, 13.9], [2.77, 10.85, 14.55], [2.77, 13.13, 14.91], [0.92, 11.46, 15.77], [0.93, 13.77, 16.12], [2.77, 10.06, 16.83], [2.77, 12.51, 17.3], [0.92, 11.33, 18.08], [0.92, 13.94, 18.43], [2.77, 10.65, 19.32], [2.77, 13.18, 19.5], [0.94, 12.14, 20.33], [4.62, 4.71, 7.08], [6.47, 0.96, 7.56], [6.47, 3.28, 7.94], [4.62, 1.69, 8.74], [4.62, 3.92, 9.16], [6.47, 0.26, 9.85], [6.47, 2.71, 10.4], [4.62, 1.48, 11.04], [4.62, 4.1, 11.44], [6.47, 0.84, 12.27], [6.47, 3.48, 12.65], [4.62, 2.25, 13.3], [4.62, 4.7, 13.9], [6.47, 1.03, 14.55], [6.47, 3.31, 14.92], [4.62, 1.64, 15.78], [4.62, 3.94, 16.14], [6.47, 0.23, 16.83], [6.47, 2.68, 17.32], [4.62, 1.49, 18.08], [4.63, 4.11, 18.47], [6.47, 0.8, 19.31], [6.43, 3.31, 19.56], [4.61, 2.27, 20.32], [4.62, 9.62, 7.08], [6.47, 5.88, 7.56], [6.47, 8.19, 7.94], [4.62, 6.6, 8.74], [4.62, 8.83, 9.16], [6.47, 5.17, 9.85], [6.47, 7.62, 10.4], [4.62, 6.39, 11.04], [4.62, 9.02, 11.44], [6.47, 5.75, 12.27], [6.47, 8.4, 12.65], [4.62, 7.16, 13.3], [4.62, 9.62, 13.9], [6.47, 5.94, 14.55], [6.47, 8.22, 14.91], [4.62, 6.55, 15.77], [4.63, 8.86, 16.12], [6.47, 5.14, 16.83], [6.48, 7.59, 17.31], [4.63, 6.35, 18.05], [4.63, 9.06, 18.42], [6.48, 5.72, 19.33], [6.5, 8.26, 19.5], [4.64, 7.24, 20.18], [4.62, 14.53, 7.08], [6.47, 10.79, 7.56], [6.47, 13.1, 7.94], [4.62, 11.51, 8.74], [4.62, 13.74, 9.16], [6.47, 10.08, 9.85], [6.47, 12.53, 10.4], [4.62, 11.3, 11.04], [4.62, 13.93, 11.44], [6.47, 10.67, 12.27], [6.47, 13.31, 12.65], [4.62, 12.07, 13.3], [4.62, 14.53, 13.9], [6.47, 10.85, 14.55], [6.47, 13.14, 14.91], [4.62, 11.46, 15.77], [4.62, 13.77, 16.12], [6.47, 10.06, 16.84], [6.47, 12.51, 17.29], [4.63, 11.33, 18.07], [4.62, 13.94, 18.43], [6.48, 10.66, 19.35], [6.46, 13.13, 19.48], [4.58, 12.13, 20.32], [2.52, 12.03, 31.32], [4.74, 12.77, 28.95], [2.53, 12.04, 26.61], [4.66, 12.74, 24.45], [2.71, 12.16, 22.26], [4.0, 0.24, 31.32], [6.22, 0.98, 28.95], [4.01, 0.25, 26.61], [6.22, 0.72, 24.05], [4.75, 14.63, 21.31], [6.96, 13.51, 31.32], [1.79, 14.24, 28.95], [6.96, 13.51, 26.61], [1.92, 14.65, 24.19], [6.43, 11.88, 22.12], [2.52, 4.66, 31.32], [4.74, 5.4, 28.95], [2.53, 4.67, 26.61], [4.67, 5.36, 24.48], [0.89, 4.68, 21.2], [5.48, 3.19, 31.32], [0.31, 3.92, 28.95], [5.49, 3.19, 26.61], [0.89, 3.51, 24.11], [5.62, 3.32, 22.47], [1.05, 1.72, 31.32], [3.26, 2.45, 28.95], [1.05, 1.72, 26.61], [2.79, 2.12, 22.21], [0.75, 14.66, 21.28], [4.0, 7.61, 31.32], [6.22, 8.35, 28.95], [4.01, 7.62, 26.61], [6.0, 8.84, 24.09], [3.15, 6.37, 22.0], [6.96, 6.14, 31.32], [1.79, 6.87, 28.95], [6.96, 6.14, 26.61], [1.25, 6.72, 24.22], [6.3, 6.68, 22.06], [5.48, 10.56, 31.32], [0.31, 11.29, 28.95], [5.49, 10.56, 26.61], [0.56, 11.37, 24.49], [4.56, 9.65, 21.25], [1.05, 9.09, 31.32], [3.26, 9.82, 28.95], [1.05, 9.09, 26.61], [2.91, 9.31, 23.9], [0.99, 9.62, 21.3]], "relaxed_positions_A": [[0.92, 4.71, 7.08], [2.77, 0.96, 7.56], [2.77, 3.28, 7.94], [0.92, 1.69, 8.74], [0.92, 3.92, 9.16], [2.77, 0.26, 9.85], [2.77, 2.71, 10.4], [0.92, 1.48, 11.04], [0.92, 4.1, 11.44], [2.77, 0.84, 12.27], [2.77, 3.48, 12.65], [0.92, 2.25, 13.3], [0.92, 4.7, 13.9], [2.77, 1.03, 14.55], [2.77, 3.3, 14.92], [0.92, 1.61, 15.77], [0.92, 3.88, 16.14], [2.77, 0.2, 16.8], [2.77, 2.64, 17.36], [0.93, 1.41, 18.05], [0.91, 4.08, 18.44], [2.78, 0.81, 19.34], [2.81, 3.38, 19.56], [0.94, 2.26, 20.22], [0.92, 9.62, 7.08], [2.77, 5.88, 7.56], [2.77, 8.19, 7.94], [0.92, 6.6, 8.74], [0.92, 8.83, 9.16], [2.77, 5.17, 9.85], [2.77, 7.62, 10.4], [0.92, 6.39, 11.04], [0.92, 9.02, 11.44], [2.77, 5.75, 12.27], [2.77, 8.4, 12.65], [0.92, 7.16, 13.3], [0.92, 9.62, 13.9], [2.77, 5.94, 14.55], [2.77, 8.21, 14.92], [0.92, 6.51, 15.78], [0.92, 8.8, 16.14], [2.78, 5.11, 16.81], [2.78, 7.55, 17.35], [0.93, 6.34, 18.07], [0.93, 9.02, 18.43], [2.77, 5.73, 19.34], [2.76, 8.28, 19.53], [0.93, 7.18, 20.31], [0.92, 14.53, 7.08], [2.77, 10.79, 7.56], [2.77, 13.1, 7.94], [0.92, 11.51, 8.74], [0.92, 13.74, 9.16], [2.77, 10.08, 9.85], [2.77, 12.53, 10.4], [0.92, 11.3, 11.04], [0.92, 13.93, 11.44], [2.77, 10.67, 12.27], [2.77, 13.31, 12.65], [0.92, 12.07, 13.3], [0.92, 14.53, 13.9], [2.77, 10.85, 14.55], [2.77, 13.12, 14.91], [0.92, 11.43, 15.78], [0.92, 13.71, 16.14], [2.77, 10.02, 16.81], [2.77, 12.47, 17.35], [0.92, 11.28, 18.08], [0.92, 13.9, 18.44], [2.77, 10.66, 19.33], [2.77, 13.2, 19.56], [0.93, 12.11, 20.33], [4.62, 4.71, 7.08], [6.47, 0.96, 7.56], [6.47, 3.28, 7.94], [4.62, 1.69, 8.74], [4.62, 3.92, 9.16], [6.47, 0.26, 9.85], [6.47, 2.71, 10.4], [4.62, 1.48, 11.04], [4.62, 4.1, 11.44], [6.47, 0.84, 12.27], [6.47, 3.48, 12.65], [4.62, 2.25, 13.3], [4.62, 4.7, 13.9], [6.47, 1.03, 14.55], [6.47, 3.3, 14.92], [4.62, 1.6, 15.78], [4.62, 3.87, 16.15], [6.47, 0.19, 16.8], [6.47, 2.64, 17.36], [4.62, 1.43, 18.07], [4.63, 4.08, 18.46], [6.46, 0.81, 19.31], [6.43, 3.33, 19.6], [4.61, 2.26, 20.33], [4.62, 9.62, 7.08], [6.47, 5.88, 7.56], [6.47, 8.19, 7.94], [4.62, 6.6, 8.74], [4.62, 8.83, 9.16], [6.47, 5.17, 9.85], [6.47, 7.62, 10.4], [4.62, 6.39, 11.04], [4.62, 9.02, 11.44], [6.47, 5.75, 12.27], [6.47, 8.4, 12.65], [4.62, 7.16, 13.3], [4.62, 9.62, 13.9], [6.47, 5.94, 14.55], [6.47, 8.21, 14.91], [4.62, 6.52, 15.77], [4.62, 8.8, 16.13], [6.47, 5.1, 16.8], [6.47, 7.55, 17.35], [4.63, 6.3, 18.04], [4.62, 9.04, 18.42], [6.48, 5.73, 19.32], [6.49, 8.29, 19.53], [4.63, 7.23, 20.17], [4.62, 14.53, 7.08], [6.47, 10.79, 7.56], [6.47, 13.1, 7.94], [4.62, 11.51, 8.74], [4.62, 13.74, 9.16], [6.47, 10.08, 9.85], [6.47, 12.53, 10.4], [4.62, 11.3, 11.04], [4.62, 13.93, 11.44], [6.47, 10.67, 12.27], [6.47, 13.31, 12.65], [4.62, 12.07, 13.3], [4.62, 14.53, 13.9], [6.47, 10.85, 14.55], [6.47, 13.12, 14.91], [4.62, 11.43, 15.78], [4.62, 13.71, 16.14], [6.47, 10.02, 16.81], [6.47, 12.46, 17.32], [4.62, 11.29, 18.08], [4.62, 13.9, 18.44], [6.47, 10.67, 19.35], [6.46, 13.15, 19.5], [4.59, 12.12, 20.34], [2.61, 11.98, 31.48], [4.83, 12.72, 29.11], [2.61, 11.99, 26.76], [4.66, 12.74, 24.54], [2.7, 12.14, 22.3], [4.09, 0.19, 31.48], [6.31, 0.92, 29.11], [4.09, 0.19, 26.76], [6.14, 0.83, 24.29], [4.78, 14.63, 21.36], [7.05, 13.45, 31.48], [1.87, 14.19, 29.11], [7.05, 13.46, 26.76], [1.92, 14.68, 24.24], [6.45, 11.94, 22.19], [2.61, 4.61, 31.48], [4.83, 5.35, 29.11], [2.61, 4.62, 26.76], [4.73, 5.38, 24.56], [0.89, 4.68, 21.22], [5.57, 3.14, 31.48], [0.39, 3.87, 29.11], [5.57, 3.14, 26.76], [0.93, 3.46, 24.23], [5.65, 3.31, 22.5], [1.13, 1.66, 31.48], [3.35, 2.4, 29.11], [1.13, 1.67, 26.76], [2.76, 2.12, 22.23], [0.74, 14.66, 21.31], [4.09, 7.56, 31.48], [6.31, 8.29, 29.11], [4.09, 7.56, 26.76], [6.01, 8.87, 24.14], [3.15, 6.38, 22.03], [7.05, 6.09, 31.48], [1.87, 6.82, 29.11], [7.05, 6.09, 26.76], [1.17, 6.61, 24.25], [6.28, 6.69, 22.08], [5.57, 10.51, 31.48], [0.39, 11.24, 29.11], [5.57, 10.51, 26.76], [0.6, 11.3, 24.59], [4.57, 9.65, 21.29], [1.13, 9.03, 31.48], [3.35, 9.77, 29.11], [1.13, 9.04, 26.76], [2.87, 9.15, 23.94], [0.97, 9.62, 21.33]], "largest_force_eV_per_A": 0.022}, "notes_on_the_results": {"warnings": ["The joined cell has rearranged, moving an atom of In in In by 2.3 Å, and another search could end elsewhere.", "The calculated cell of In differs in shape from its measured one by over 5%, so the fit and the strains may not be the real crystal's.", "In the joined cell, through much of the slab of In, some distances between neighbours have changed by about 0.6 Å beyond any strain, so it may no longer have the structure that is named."]}, "run_times": ["structure search with the learned potential PET-MAD and D3 (194 atoms): 533 s on 16 vCPUs (AMD EPYC).", "r²SCAN+rVV10 relaxation of a slab in our DFT code, 7 runs (50 to 194 atoms): 64 to 1,073 s each on 16 vCPUs (AMD EPYC, Intel Xeon).", "r²SCAN+rVV10 single point of a slab in our DFT code, 7 runs (50 to 194 atoms): 17 to 497 s each on 16 vCPUs (AMD EPYC)."]}